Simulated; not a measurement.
{"formula": "Ca2Pd3AuIn2", "space_group": "P3m1", "property": "orbital make-up of the electronic states", "method": {"name": "r²SCAN, with Löwdin's projections of the states", "program": "our DFT code", "known_error": "In our tests on 61 crystals, our DFT code and VASP agreed within 0.05 eV on a centre and 1 point on a share nine times in ten, but another choice of orbitals often changes a share by 10 to 60% of itself, and typically moves a centre by 0.1 eV, or by 0.3 for an early metal's d and 0.7 for a metal's p."}, "notes": ["Our DFT code projects the states on free atoms' orbitals, made orthogonal by Löwdin's method, and our own script averages over energy, so counts and shares are approximate.", "A shell's centre is the mean energy of the middle 80% of its filled states, over all its element's atoms, and its marks are the means around their 10% and 90% points. Its count includes its share of the bonds, so a formally empty shell has one too.", "Energies are from the Fermi level, and states are counted down to −12 eV, or −17 for In 5s and In 5p. A shell may have gaps between its marks, so its centre is a mean and needn't be a level. Weight in a distant band can pull a mark far out, and the centre too.", "Densities of states are of both spins, and are converged to about 5%, except beside narrow peaks and in dips. Those at the Fermi level are averaged over about 0.1 eV, so beside a steep edge they take in its tail.", "The rest of the states lies in shells that aren't named, such as most elements' outer s, or in no orbital, as between the atoms. Most metals' empty p shells aren't projected on, so their neighbours' counts and shares take in part of that weight.", "The empty d shell of Ca is projected on for the shares, and not for the counts.", "The d shell of Ca is wide enough to take in part of the neighbours' states, so its weight at the Fermi level can be too high.", "These states are calculated without spin–orbit coupling, which would split Au 5d and In 5p."], "structure": {"cell": {"a": 4.62, "c": 9.059}, "sites": [["Ca", "1a", 0, 0, 0], ["Ca", "1b", "1/3", "2/3", 0.4947], ["Pd", "1a", 0, 0, 0.3274], ["Pd", "1a", 0, 0, 0.6617], ["Pd", "1b", "1/3", "2/3", 0.1679], ["Au", "1b", "1/3", "2/3", 0.8384], ["In", "1c", "2/3", "1/3", 0.2492], ["In", "1c", "2/3", "1/3", 0.7321]], "relaxed_in": "r²SCAN", "starting_structure": "a calculated one from the Open Quantum Materials Database"}, "values": {"filled_shells": {"Pd 4d": {"electrons_per_atom": 9.5, "centre_eV": -2.85, "lower_mark_eV": -4.1, "upper_mark_eV": -1.8}, "Au 5d": {"electrons_per_atom": 9.7, "centre_eV": -4.83, "lower_mark_eV": -5.4, "upper_mark_eV": -3.4}, "In 5s": {"electrons_per_atom": 1.4, "centre_eV": -5.67, "lower_mark_eV": -7.6, "upper_mark_eV": -1.2}, "In 5p": {"electrons_per_atom": 2.3, "centre_eV": -2.78, "lower_mark_eV": -5.4, "upper_mark_eV": -0.3}}, "states_at_the_fermi_level_per_eV_per_atom": 0.44, "mean_states_per_eV_per_atom_in_ranges_from_the_fermi_level": {"−1.5 to 0 eV": 0.38, "−0.3 to 0 eV": 0.41, "0 to 0.3 eV": 0.47, "0 to 1.5 eV": 0.41}, "shares_at_the_fermi_level_percent": {"In 5p": 42, "Ca 3d": 17, "Pd 4d": 15, "In 5s": 4, "Au 5d": 2, "the rest": 20}, "states_at_the_fermi_level_per_eV_per_atom_of_its_element": {"Ca 3d": 0.29, "Pd 4d": 0.18, "Au 5d": 0.072, "In 5s": 0.071, "In 5p": 0.73}}, "ground_state": {"method": "r²SCAN", "program": "our DFT code", "energy_above_hull_meV_per_atom": 35, "magnetic_order": "none"}, "notes_on_the_results": {"notes": ["Within 1.5 eV of the Fermi level the density of states, per eV and atom and averaged over about 0.1 eV, is highest (0.54) at the lower end of that range. Within 1.5 eV of the Fermi level it is lowest (0.26) at +1.15 eV."]}, "run_times": {"this_property": ["Our DFT code, r²SCAN single point with density of states, 2 runs (8 atoms, 324 k-points, 2,048-point k-mesh for the density of states): 23 to 34 s each on 16 vCPUs (AMD EPYC).", "Of these, the runs added for the analysis of the shells (methods run: r²SCAN) used 6.1 vCPU-minutes.", "Of these, the runs added for the analysis of the Fermi level (methods run: r²SCAN) used 9.1 vCPU-minutes.", "A calculation may also rest on runs that weren't added for it."]}}